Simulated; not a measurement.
{"material": "ScB₂ on β-Ga₂O₃(100)", "family": "contacts to zinc oxide and gallium oxide", "design": {"semiconductor": "beta-Ga2O3", "face": "(100)", "contact": "ScB2"}, "name": "ScB₂ on β-Ga₂O₃(100)", "semiconductor": "beta-Ga2O3", "semiconductor_face": "(100)", "contact": "ScB2", "contact_structure": "relaxed from COD 1510831", "contact_space_group": "P6/mmm", "spin": "none, so any magnetic order is left out", "terminating_element": null, "segregated_element": null, "method": "Periodic cells of alternating semiconductor and contact, each with two interfaces and its own orientation of the contact, which takes the strain. The learned potential PET-MAD chose each cell's endings and arrangement. The DFT code then relaxed all but the semiconductor's middle in r²SCAN (PAW, 480 eV). A barrier joins r²SCAN's Fermi level to the bulk's HSE06 band edges through the electrostatic potential in that middle. It and the interface energy are means of the cell's two interfaces. The interface energy is against the bulk semiconductor and the strained contact, whose strain energy is the learned potential's, at the chemical potentials given, which are in the middle of any range that is left free, and against the pure element for any added atoms. That with no reservoir has each cell at the potentials that favour it least, of those that the two crystals allow. A relaxation has settled once its forces are under 0.12 eV/Å and the next step promises under 0.03 eV, or once they are under 0.35 eV/Å and two steps have gained under 0.03 eV.", "check_against_measurements": {"summary": "This method failed its comparison with measurements on such contacts. Against published electron barriers of 28 contacts on ZnO and β-Ga₂O₃, it was 0.57 eV off (root mean square), and 0.28 eV too low on average. The difference between two contacts was 0.75 eV off, which is worse than the 0.25 eV of predicting none, as it makes barriers vary with the metal far more than measured ones do. Compounds and interface energies are unchecked. That comparison came before the search was made to favour stoichiometric faces, and a rerun of most of its cases was still worse than predicting none. The calculated gaps of ZnO and β-Ga₂O₃ are only 2.50 and 4.19 eV, against a measured 3.35 (as quoted in Allen's thesis, University of Canterbury, 2008) and 4.88 (as quoted by Mock et al., Physical Review B 96, 245205, 2017), so hole barriers are probably too low. So these values are this method's, and aren't known to be a real contact's.", "properties": {}}, "notes": ["every interface is clean and at 0 K; the search lets the outer 3 to 4 Å of each crystal mix, which for a reactive metal can take up most or all of the contact, as that may be only 11 Å thick", "the search is short and can miss the lowest arrangement, and the barriers have no image lowering or band bending", "the k-mesh is shifted to leave out the zone's centre, so states at a band's very edge aren't sampled; a negative barrier means that the Fermi level lies in the band, and its size is rough", "in choosing the cells, any more or less O than a stoichiometric face has was priced at whichever end of the semiconductor's range of chemical potentials favours it least"], "caution": "Some of these results are doubtful; see the notes after them.", "electron_barrier_eV": -0.05, "hole_barrier_eV": 4.24, "hse06_band_gap_eV": 4.19, "interface_energy_J_per_m2": -4.89, "interface_energy_with_no_reservoir_J_per_m2": 0.26, "values_are": "means over the cells", "cells_without_a_result": 0, "barrier_standard_error_eV": 0.42, "barrier_standard_error_is": "from the difference between a cell's two interfaces", "chemical_potentials_against_the_elements_eV": {"Ga": -2.61, "O": -1.74, "Sc": -1.37, "B": -0.69}, "cells": [{"contact_face": "(0001)", "contact_strains_percent": [6.7, -3.3], "area_angstrom2": 35.3, "formula": "B32Ga27O48Sc23", "electron_barrier_eV": -0.05, "hole_barrier_eV": 4.24, "interface_energy_J_per_m2": -4.89, "rough_electron_barriers_at_the_semiconductors_upper_and_lower_faces_from_the_field_in_its_middle_eV": [-0.47, 0.37], "depth_of_the_deepest_atom_whose_bonding_differs_from_the_bulks_angstrom": 3.9, "k_mesh": [6, 4, 1], "largest_force_eV_per_angstrom": 0.058, "relaxation_settled": true, "thickest_mixed_layer_angstrom": 2.4, "contact_atoms": 55, "contact_atoms_over_3.6_angstrom_from_the_semiconductors": 29, "structure_from_the_learned_potential": {"lattice_angstrom": [[0.0, 5.808, 0.0], [-6.077, 0.0, 0.0], [-2.903, -1.253, 40.027]], "species": ["B", "B", "B", "B", "B", "B", "B", "B", "Sc", "Sc", "Sc", "Sc", "O", "O", "O", "O", "Sc", "Ga", "O", "O", "O", "O", "Ga", "Ga", "Ga", "Ga", "O", "O", "O", "O", "O", "O", "O", "O", "Ga", "Ga", "Ga", "Ga", "O", "O", "O", "O", "Ga", "Ga", "Ga", "Ga", "O", "O", "O", "O", "O", "O", "O", "O", "Ga", "Ga", "Ga", "Ga", "O", "O", "O", "O", "Ga", "Ga", "Ga", "Ga", "O", "O", "O", "O", "O", "O", "O", "O", "Ga", "Ga", "Ga", "Ga", "O", "O", "O", "O", "Sc", "Ga", "Ga", "Sc", "O", "O", "O", "O", "Sc", "Sc", "Sc", "Sc", "B", "B", "B", "B", "B", "B", "B", "B", "Sc", "Sc", "Sc", "Sc", "B", "B", "B", "B", "B", "B", "B", "B", "Sc", "Sc", "Sc", "Sc", "B", "B", "B", "B", "B", "B", "B", "B", "Sc", "Sc", "Sc", "Sc"], "cartesian_positions_angstrom": [[-2.573, 4.268, -14.499], [-5.588, 4.266, -14.495], [-1.041, 1.412, -14.513], [-4.081, 1.398, -14.445], [-2.577, 0.487, -14.426], [-5.582, 0.488, -14.424], [-1.041, 3.337, -14.418], [-4.081, 3.352, -14.378], [-1.04, 5.306, -12.803], [-4.073, 5.224, -12.574], [-2.538, 2.376, -12.528], [-5.641, 2.372, -12.516], [-1.064, 1.259, -11.658], [-2.419, 4.312, -11.586], [-5.694, 4.358, -11.574], [-4.101, 1.293, -11.477], [-0.988, 4.892, -9.883], [-4.057, 0.948, -9.643], [-5.704, 0.269, -9.05], [-2.718, 5.7, -9.025], [-0.262, 3.126, -8.986], [-3.354, 2.626, -8.933], [-1.762, 2.797, -7.914], [-4.838, 3.016, -7.843], [-6.017, 0.008, -7.054], [-2.96, 5.668, -7.052], [-4.547, 4.574, -6.978], [-1.479, 4.464, -7.103], [-1.52, 1.292, -6.9], [-4.617, 1.416, -6.882], [-3.035, 0.139, -5.096], [-0.019, 0.144, -5.076], [-3.038, 2.77, -4.931], [0.0, 2.77, -4.931], [-1.519, 1.561, -4.864], [-4.557, 1.561, -4.864], [-3.038, 4.38, -4.054], [0.0, 4.38, -4.054], [-1.519, 4.423, -3.02], [-4.557, 4.423, -3.02], [-1.519, 1.426, -2.931], [-4.557, 1.426, -2.931], [0.0, 1.469, -1.897], [-3.038, 1.469, -1.897], [-1.519, 4.288, -1.087], [-4.557, 4.288, -1.087], [0.0, 3.079, -1.02], [-3.038, 3.079, -1.02], [0.0, 5.69, -0.913], [-3.038, 5.69, -0.913], [-1.519, 4.504, 0.913], [-4.557, 4.504, 0.913], [-1.519, 1.308, 1.02], [-4.557, 1.308, 1.02], [0.0, 0.099, 1.087], [-3.038, 0.099, 1.087], [-1.519, 2.918, 1.897], [-4.557, 2.918, 1.897], [0.0, 2.961, 2.931], [-3.038, 2.961, 2.931], [0.0, 5.772, 3.02], [-3.038, 5.772, 3.02], [-4.557, 0.006, 4.054], [-1.519, 0.006, 4.054], [0.0, 2.826, 4.864], [-3.038, 2.826, 4.864], [-4.557, 1.616, 4.931], [-1.519, 1.616, 4.931], [-4.535, 4.232, 5.1], [-1.548, 4.237, 5.106], [-0.013, 3.073, 6.836], [-3.034, 2.971, 6.968], [-6.073, 5.523, 7.085], [-3.042, 5.567, 7.091], [-4.522, 4.341, 7.119], [-1.545, 4.364, 7.143], [-0.03, 1.44, 7.539], [-3.093, 1.371, 7.92], [-1.422, 1.41, 8.758], [-4.745, 1.377, 8.836], [-4.615, 4.171, 9.084], [-1.365, 4.312, 9.258], [-5.897, 5.515, 9.905], [-2.889, 5.372, 10.25], [-1.809, 2.53, 10.321], [-4.7, 2.696, 10.5], [-0.202, 1.461, 11.198], [-5.492, 4.425, 11.696], [-2.426, 5.025, 12.193], [-3.943, 2.144, 12.287], [-5.463, 1.143, 13.226], [-0.899, 4.106, 13.233], [-3.939, 4.005, 13.282], [-2.483, 1.064, 13.275], [-0.911, 2.116, 14.916], [-0.912, 0.116, 14.951], [-3.948, 0.136, 14.957], [-5.465, 3.022, 14.968], [-2.431, 3.036, 14.97], [-5.468, 5.018, 14.981], [-2.426, 5.012, 15.074], [-3.95, 2.115, 15.086], [-0.908, 4.021, 16.765], [-5.472, 1.119, 16.764], [-3.95, 4.021, 16.773], [-2.425, 1.12, 16.77], [-5.466, 5.02, 18.522], [-3.947, 2.112, 18.531], [-2.427, 5.018, 18.529], [-0.908, 2.115, 18.518], [-5.465, 3.028, 18.522], [-3.947, 0.128, 18.52], [-2.428, 3.03, 18.522], [-0.909, 0.124, 18.521], [-0.909, 4.024, 20.289], [-5.466, 1.12, 20.29], [-3.947, 4.025, 20.291], [-2.428, 1.12, 20.29], [-5.464, 5.018, 22.05], [-3.946, 2.115, 22.049], [-2.427, 5.019, 22.05], [-0.907, 2.116, 22.048], [-5.465, 3.03, 22.043], [-3.946, 0.126, 22.042], [-2.427, 3.03, 22.044], [-0.908, 0.125, 22.044], [-0.909, 4.028, 23.825], [-5.47, 1.125, 23.818], [-3.946, 4.026, 23.827], [-2.423, 1.125, 23.817]]}, "structure_relaxed_in_r2scan": {"lattice_angstrom": [[0.0, 5.808, 0.0], [-6.077, 0.0, 0.0], [-2.922, -1.189, 39.951]], "species": ["B", "B", "B", "B", "B", "B", "B", "B", "Sc", "Sc", "Sc", "Sc", "O", "O", "O", "O", "Sc", "Ga", "O", "O", "O", "O", "Ga", "Ga", "Ga", "Ga", "O", "O", "O", "O", "O", "O", "O", "O", "Ga", "Ga", "Ga", "Ga", "O", "O", "O", "O", "Ga", "Ga", "Ga", "Ga", "O", "O", "O", "O", "O", "O", "O", "O", "Ga", "Ga", "Ga", "Ga", "O", "O", "O", "O", "Ga", "Ga", "Ga", "Ga", "O", "O", "O", "O", "O", "O", "O", "O", "Ga", "Ga", "Ga", "Ga", "O", "O", "O", "O", "Sc", "Ga", "Ga", "Sc", "O", "O", "O", "O", "Sc", "Sc", "Sc", "Sc", "B", "B", "B", "B", "B", "B", "B", "B", "Sc", "Sc", "Sc", "Sc", "B", "B", "B", "B", "B", "B", "B", "B", "Sc", "Sc", "Sc", "Sc", "B", "B", "B", "B", "B", "B", "B", "B", "Sc", "Sc", "Sc", "Sc"], "cartesian_positions_angstrom": [[-2.559, 4.206, -14.492], [-5.575, 4.204, -14.489], [-1.028, 1.341, -14.493], [-4.066, 1.34, -14.426], [-2.564, 0.428, -14.421], [-5.568, 0.429, -14.42], [-1.028, 3.283, -14.4], [-4.067, 3.288, -14.348], [-1.027, 5.25, -12.831], [-4.053, 5.174, -12.56], [-2.515, 2.33, -12.506], [-5.629, 2.326, -12.497], [-1.046, 1.144, -11.609], [-2.401, 4.274, -11.575], [-5.687, 4.314, -11.567], [-4.082, 1.251, -11.447], [-0.954, 4.96, -10.001], [-4.024, 0.93, -9.633], [-5.685, 0.282, -9.014], [-2.696, 5.678, -8.984], [-0.278, 3.199, -8.942], [-3.353, 2.615, -8.888], [-1.763, 2.848, -7.886], [-4.845, 3.028, -7.842], [-6.023, 0.009, -7.065], [-2.955, 5.673, -7.047], [-4.544, 4.576, -6.94], [-1.489, 4.467, -6.963], [-1.524, 1.313, -6.876], [-4.628, 1.424, -6.845], [-3.042, 0.157, -5.052], [-0.015, 0.16, -5.036], [-3.038, 2.77, -4.931], [0.0, 2.77, -4.931], [-1.519, 1.561, -4.864], [-4.557, 1.561, -4.864], [-3.038, 4.38, -4.054], [0.0, 4.38, -4.054], [-1.519, 4.423, -3.02], [-4.557, 4.423, -3.02], [-1.519, 1.426, -2.931], [-4.557, 1.426, -2.931], [0.0, 1.469, -1.897], [-3.038, 1.469, -1.897], [-1.519, 4.288, -1.087], [-4.557, 4.288, -1.087], [0.0, 3.079, -1.02], [-3.038, 3.079, -1.02], [0.0, 5.69, -0.913], [-3.038, 5.69, -0.913], [-1.519, 4.504, 0.913], [-4.557, 4.504, 0.913], [-1.519, 1.308, 1.02], [-4.557, 1.308, 1.02], [0.0, 0.099, 1.087], [-3.038, 0.099, 1.087], [-1.519, 2.918, 1.897], [-4.557, 2.918, 1.897], [0.0, 2.961, 2.931], [-3.038, 2.961, 2.931], [0.0, 5.772, 3.02], [-3.038, 5.772, 3.02], [-4.557, 0.006, 4.054], [-1.519, 0.006, 4.054], [0.0, 2.826, 4.864], [-3.038, 2.826, 4.864], [-4.557, 1.616, 4.931], [-1.519, 1.616, 4.931], [-4.542, 4.219, 5.051], [-1.543, 4.225, 5.056], [-0.02, 3.061, 6.815], [-3.04, 2.984, 6.903], [-6.072, 5.55, 6.983], [-3.044, 5.565, 7.032], [-4.536, 4.344, 7.111], [-1.532, 4.384, 7.183], [-0.036, 1.437, 7.583], [-3.1, 1.379, 7.849], [-1.472, 1.482, 8.713], [-4.71, 1.326, 8.79], [-4.608, 4.06, 9.026], [-1.38, 4.432, 9.223], [-5.768, 5.392, 9.987], [-2.831, 5.359, 10.321], [-1.727, 2.393, 10.433], [-4.623, 2.588, 10.541], [-0.124, 1.361, 11.119], [-5.499, 4.256, 11.652], [-2.383, 5.033, 12.2], [-3.934, 2.145, 12.349], [-5.475, 1.17, 13.303], [-0.889, 4.082, 13.279], [-3.925, 4.026, 13.322], [-2.482, 1.085, 13.33], [-0.915, 2.141, 14.953], [-0.916, 0.121, 15.004], [-3.95, 0.138, 14.988], [-5.467, 3.044, 15.027], [-2.437, 3.062, 15.018], [-5.47, 5.025, 14.993], [-2.431, 5.023, 15.113], [-3.949, 2.151, 15.142], [-0.91, 4.028, 16.774], [-5.476, 1.129, 16.782], [-3.954, 4.046, 16.797], [-2.428, 1.133, 16.789], [-5.473, 5.029, 18.543], [-3.952, 2.13, 18.539], [-2.428, 5.029, 18.546], [-0.912, 2.137, 18.519], [-5.468, 3.042, 18.546], [-3.952, 0.141, 18.529], [-2.432, 3.045, 18.548], [-0.914, 0.125, 18.524], [-0.913, 4.029, 20.281], [-5.469, 1.128, 20.279], [-3.952, 4.04, 20.285], [-2.431, 1.13, 20.278], [-5.47, 5.032, 22.029], [-3.951, 2.123, 22.034], [-2.43, 5.033, 22.028], [-0.912, 2.125, 22.028], [-5.471, 3.032, 22.028], [-3.95, 0.132, 22.033], [-2.429, 3.032, 22.025], [-0.912, 0.132, 22.033], [-0.911, 4.039, 23.787], [-5.474, 1.136, 23.786], [-3.95, 4.028, 23.779], [-2.427, 1.135, 23.785]]}}], "notes_on_the_results": {"notes": ["in cell 1 one or more of the contact's atoms have at least four O neighbours, as in their oxide, which the mixed layer's thickness can miss; the barrier is that of this reacted interface", "in cell 1 the two interfaces together hold much more O than the semiconductor's formula gives, as the search could add and remove atoms; a real contact with less O to draw on could have another barrier", "at electron barriers under 0.31 eV the Fermi level is inside r²SCAN's own conduction band, whose electrons may hold the barrier up", "in its cell the two crystals have mixed, so the interface isn't abrupt: the barrier there is that of the mixed layer found, and not of the contact's own crystal and face, and the interface energy includes the heat of that reaction, as far as this thin cell and short search let it go", "the search could add or remove atoms at the chemical potentials given, as if from a reservoir, and the interface energy includes what that gained; had the two crystals been their only source, with pure elements left over, the same cells would give 0.26 J/m², or less if those elements reacted in turn", "the valence edge is the highest level on the k-mesh, without spin–orbit coupling, so the gap and the hole barrier may be a little over this method's converged values"]}, "run_times": ["structure search with the learned potential PET-MAD, 4 runs (130 to 276 atoms): 748 to 2,664 s each on 16 vCPUs (AMD EPYC).", "r²SCAN relaxation (130 atoms): 97 s on 16 vCPUs (Intel Xeon).", "r²SCAN single point (130 atoms): 294 s on 16 vCPUs (Intel Xeon)."]}